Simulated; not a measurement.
{"property": "XPS core-level shifts at a defect", "host": "rock-salt MgO", "formula": "MgO", "space_group": "Fm-3m", "defect": "Hf on a site of Mg", "symbol": "Hf_Mg(+2)", "charge": 2, "series": ["Core-level shifts of the host's atoms around a guest on a site of Mg in rock-salt MgO"], "method": "Every value is calculated by DFT, and not measured, in the plane-wave PAW program VASP 6.6.1. The cell has 160 sites, on a lattice from r²SCAN in our DFT code, with one mean-value k-point, a cutoff of 410 eV and the PAW files Hf_sv_GW, Mg_GW and O. The start is the lowest state of this charge in an earlier search of many sites, shapes and spins, in r²SCAN and HSE06. Its relaxation is in the meta-GGA r²SCAN, as a closed shell. That state's bonds, charges and core levels are used to choose at most three atoms, within 5.5 Å of the defect. On that structure, r²SCAN, the screened hybrid HSE06 and the GGA PBEsol give each one's binding energy as the difference of two total energies (ΔSCF), without and with a whole core hole. Its electron leaves the cell, the valence electrons relax, and the atoms and the other core electrons are held. The hole has no spin, and there is no spin–orbit coupling. Such an energy holds a constant of the PAW file, so only its shift is given, from a reference in the same supercell. Our own code aligns each cell with the perfect one by its far atoms' core levels, and takes out the potential of a charged defect's images, as Kumagai and Oba's point charges (Phys. Rev. B 89, 195205) in the crystal's calculated static permittivity. Bader charges are from critic2, with the smooth valence density summed in the whole density's basins, so they can differ from all-electron ones. The warm-ups start from neutral atoms' density, which in a charged cell draws a harmless warning from VASP's mixer (BRMIX).", "definitions": "A positive shift is to a higher binding energy. It's that between two peaks of one sample, with one Fermi level, in the limit of few defects. A defect that moves the Fermi level also moves all the peaks together, which isn't counted. A charged defect's own potential is counted, with no screening by free carriers or by a nearby defect of the other sign. The initial-state part is from the Kohn–Sham core level in the ground state, and the screening part is the rest, which is negative where the electrons screen the hole better than at the reference. The final state is the one that an SCF with a closed shell reached, and there are no satellites, widths or intensities. Few atoms lie beside a dilute defect, so a shift doesn't show that its peak could be seen. A small v is a vacancy.", "lab_check": "This method missed its lab check, whose mark was a mean miss of 25%. On 36 shifts of a host's atom with one or two known bonds changed, r²SCAN's mean miss was 0.63 eV, or 56% of the measured shifts' mean size (59% in HSE06 and 52% in PBEsol). Of the 34 that were measured at 0.3 eV or more, it gave 33 the right sign and 1 almost no shift, but it gave the smaller shift of Si–H in silicon the wrong sign. All are lines of O, C, Si, Ge or As, so no metal's line was checked, and none was measured at a lone defect in a bulk crystal. They are of the same bond at a surface, at an interface or in a film, where its strain, screening and charge differ. Our shift was too large in 13 of the 14 where our defect was charged (mostly O–H), and too small in 15 of the 22 where it was neutral. On 6 shifts between two forms of a guest, mostly in heavily doped or implanted samples, r²SCAN's mean miss was 2.55 eV (89%), with every sign right. Most of that miss is from two shifts in SiO₂ between forms of opposite charge, which it made about 2.5 times too large.", "known_error": "In our tests in r²SCAN, a cell about twice as large moved 35 shifts at 16 charged defects by a mean 0.02 eV (1.5% of their mean size) and at most 0.08, and 12 shifts at 6 neutral ones by a mean 0.04 eV (6%) and at most 0.15, at a deep defect in silicon. A cutoff of 600 eV with harder PAW files for the light elements moved 20 shifts by a mean 0.01 eV (0.7%). Like atoms' core levels in the perfect cells differ by up to 0.04 eV, and mostly by under 0.01, so a shift of under 0.1 eV means little. Searching 47 defects again, with three times the random moves, found a state that was over 0.1 eV lower at 5 of their 154 stable charges (3%), all in oxides.", "notes": ["Hf's own line isn't given, as this defect is the reference for Hf's other forms in this crystal.", "In our test on one pair of gas molecules, the frozen core of this PAW file for Mg made the Mg 2p shift 13% larger than all-electron ΔSCF's in PySCF."], "lines": [{"line": "O 1s", "atom": "O7", "which": "the O whose bonds the defect changes most, or one of several such, which is on or near a site of its own, 2.1 Å from the nearest part of the defect", "neighbours_in_r²SCAN": "1 Hf at 2.08 Å and 5 Mg at 2.17 Å", "Bader_charge_in_r²SCAN_e": -1.56, "against": "the line of O in the perfect crystal", "shift_eV": {"r²SCAN": 1.55, "HSE06": 1.57, "PBEsol": 1.49}, "agreement_between_methods": "The three methods agree on the sign. They span 0.08 eV, or 5% of their mean size.", "parts_in_r²SCAN_eV": {"initial_state": 1.84, "screening": -0.29}, "alignment_and_images_included_in_r²SCAN_eV": 0.82, "reference_sites_in_r²SCAN": [{"neighbours": "6 Mg at 2.10 Å", "Bader_charge_e": -1.67}]}, {"line": "Mg 2p", "atom": "Mg11", "which": "of the Mg at and around the defect, the one with the largest initial-state shift, which is on or near a site of its own, 3.1 Å from the nearest part of the defect", "neighbours_in_r²SCAN": "6 O at 2.04 to 2.17 Å", "Bader_charge_in_r²SCAN_e": 1.67, "against": "the line of Mg in the perfect crystal", "shift_eV": {"r²SCAN": 0.9, "HSE06": 0.9, "PBEsol": 0.88}, "agreement_between_methods": "The three methods agree on the sign. They span 0.02 eV, or 2% of their mean size.", "parts_in_r²SCAN_eV": {"initial_state": 0.92, "screening": -0.02}, "alignment_and_images_included_in_r²SCAN_eV": 0.8, "reference_sites_in_r²SCAN": [{"neighbours": "6 O at 2.10 Å", "Bader_charge_e": 1.67}]}], "structure_in_r²SCAN": {"shape": "One Hf lies on a 6-fold site of Mg, with 6 O at 2.07 to 2.08 Å.", "largest_force_eV_per_Å": 0.02, "nearest_and_most_shifted_atoms": {"columns": "atom, x, y and z (Å from the defect's middle), Bader charge (e), and initial-state shift (eV; Mg 2p and O 1s) from its own site in the perfect crystal, or for one of the defect's own atoms from its reference", "rows": ["Hf1 0.000 0.000 0.000 +2.53 –", "O2 0.000 0.001 -2.074 -1.56 +1.83", "O3 2.075 0.001 0.002 -1.56 +1.83", "O4 -0.001 2.076 0.001 -1.56 +1.83", "O5 0.000 -2.076 0.001 -1.56 +1.83", "O6 -2.076 0.000 0.001 -1.56 +1.83", "O7 -0.001 0.000 2.077 -1.56 +1.84", "Mg8 -2.168 0.001 -2.165 +1.67 +0.91", "Mg9 2.168 0.000 -2.166 +1.67 +0.92", "Mg10 0.001 2.169 -2.165 +1.67 +0.91", "Mg11 2.166 0.001 2.169 +1.67 +0.92", "Mg12 -2.167 0.001 2.168 +1.67 +0.92", "Mg13 2.167 -2.168 0.004 +1.67 +0.92", "Mg14 0.000 -2.170 -2.166 +1.67 +0.92", "Mg15 -0.002 -2.167 2.169 +1.67 +0.92", "Mg16 -2.169 -2.167 0.001 +1.67 +0.92"]}, "primitive_cell_Å": ["2.1019 -2.1019 0.0000", "-2.1019 0.0000 -2.1019", "2.1019 2.1019 0.0000"], "supercell_matrix": [[1, 4, 5], [-1, -2, 3], [3, -2, -1]], "nearest_image_Å": 12.6}, "run_times": ["r²SCAN relaxation in VASP, with core levels and a triplet's single point (160 atoms): 577 s on 16 vCPUs (AMD EPYC).", "r²SCAN relaxation of the perfect cell in VASP, with core levels and Bader charges (160 atoms): 262 s on 16 vCPUs (AMD EPYC).", "r²SCAN single point in VASP, and its Bader charges in critic2, 2 runs (160 atoms): 193 to 300 s each on 16 vCPUs (AMD EPYC).", "r²SCAN single points without a core hole and with each, in VASP, from a semilocal warm-up, 3 runs (160 atoms): 244 to 771 s each on 16 vCPUs (AMD EPYC).", "HSE06 single point without a core hole, in VASP, from a semilocal warm-up, 2 runs (160 atoms): 462 to 814 s each on 16 vCPUs (AMD EPYC).", "HSE06 single point with a core hole, in VASP, from a semilocal warm-up, 4 runs (160 atoms): 546 to 730 s each on 16 vCPUs (AMD EPYC).", "PBEsol single points without a core hole and with each, in VASP, from a semilocal warm-up, 3 runs (160 atoms): 115 to 256 s each on 16 vCPUs (AMD EPYC).", "PBEsol single point without a core hole, in VASP, from a semilocal warm-up (160 atoms): 59 s on 16 vCPUs (AMD EPYC)."]}